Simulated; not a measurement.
{"formula": "Ca3ZrZn4", "space_group": "P4/mmm", "property": "electric field gradients and quadrupole couplings", "method": {"name": "r²SCAN", "program": "dft", "known_error": "In our tests on 74 crystals, 83 quadrupole couplings of various elements lay typically 10% from the measured ones, and within 25% four times in five, though small ones can be far off."}, "caution": "Some of these results are doubtful; see the notes after them.", "structure": {"cell": {"a": 3.531, "c": 14.403}, "sites": [["Ca", "1a", 0, 0, 0], ["Ca", "2g", 0, 0, 0.2601], ["Zr", "1b", 0, 0, 0.5], ["Zn", "2h", 0.5, 0.5, 0.1272], ["Zn", "2h", 0.5, 0.5, 0.3995]], "relaxed_in": "r²SCAN", "starting_structure": "a calculated one from the Alexandria database"}, "values": {"sites": null}, "ground_state": {"method": "r²SCAN", "program": "dft", "energy_above_hull_meV_per_atom": 46, "magnetic_order": "none"}, "notes_on_the_results": {"notes": ["The gradients are for atoms at rest. Vzz is the tensor's principal value of largest size, in 10²¹ V/m², and η its asymmetry. C_Q is the size of eQVzz/h, for ⁶⁷Zn, which has spin 5/2 and Q = +122 mb (Stone, IAEA, INDC(NDS)-0833, 2021). A site's number counts its element's sites in the structure's order. None is given as a value, since a gradient at Zn didn't settle.", "The gradient at Zn1 didn't settle, since its Vzz of about −0.49 changes by 0.25 on a coarser mesh of k-points.", "At Zn2, Vzz = +1.49 along c (towards a neighbouring Zn) and η = 0, so ⁶⁷Zn has C_Q = 4.41 MHz and its highest NQR line at 1.32 MHz.", "Vzz at other sites: Ca1 +0.16, Ca2 −1.33, Zr +8.78. Vzz at Ca1 is unsure, since it changes much with the k-points.", "At another element's site that isn't called unsure, a coarser mesh of k-points may change the gradient by up to a quarter, or by 0.04 × 10²¹ V/m² where it is small."]}, "run_times": {"this_property": ["r²SCAN single point with electric field gradients (8 atoms, 2,312 k-points): 12 s on 16 vCPUs (AMD EPYC).", "r²SCAN single point with electric field gradients (8 atoms, 972 k-points): 26 s on 4 vCPUs (AMD EPYC).", "Together these used 4.9 vCPU-minutes."]}}